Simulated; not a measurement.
{"material": "amorphous SiO₂/largely crystalline HfO₂ with an oxide layer of 50% Be and 50% Mg, at 10.9×10¹⁴ cations/cm²", "family": "thinner and thicker dipole layers between amorphous silica and largely crystalline hafnia", "design": {"dopant": "Be", "codopant": "Mg", "share": 50, "cations": 12}, "added_cations_1e14_per_cm2": {"Be": 5.44, "Mg": 5.44}, "method": "Learned potentials made this structure. NEP89 quenched the two films, and PET-MAD relaxed them, and then, with every mass set to 25 u, melted the middle of the stack at 5000 K, held it at 3200 K for 4.5 ps, cooled it to 1400 K in 9 ps and then to 100 K, and relaxed it. r²SCAN at 500 eV (PAW, Γ point, dipole correction) then relaxed it for up to 12 steps, towards 0.12 eV/Å. Atoms tagged 0 stayed where the potentials put them, and those tagged 2 moved as one body. The undoped stacks' and crystalline oxides' values were calculated beforehand in the DFT code, with the same PAW files. A threshold shift is the vacuum step of a blank, which is the same stack with a layer of HfO₂, less this stack's. The blank's layer has as many cations as this one. What HSE06 adds to the blank is taken from a blank with eight. No cell was tested for whether bonds still join the silica to the hafnia.", "check_against_measurements": "At this dose the method failed its check. With La, Al and Y, mean shifts from the blank were 0.37 V off, where predicting no shift gives 0.29, though the three came out in the measured order. From the stack with no layer, which wasn't the check's zero, they were 0.20 V off. The measured values were interpolated or scaled from other doses, and the other elements and quantities are unchecked at this one. No measured shift was compared for Be. Measured with Mg alone, in other stacks: −0.2 V (Ritzenthaler et al., ICICDT 2015) and −0.5 V (Sato et al., VLSI Symposium 2008), both at unknown doses.", "limits": "There is no silicon channel, gate metal or fixed charge, and the layer was put at the interface by hand. The potentials have no explicit long-range electrostatics. PET-MAD's energies favour large dipoles more than r²SCAN's do, so it probably exaggerates differences between layers. The slab's free faces can set its gap. The melt's height is fixed by an assumed volume for each oxide, which the added thickness mostly repeats.", "note": "This is one small glass. Its step scatters from glass to glass by 0.6 to 1.2 V, depending on the layer, so only the mean of many is a prediction. A state's shares are as the DFT code divides it among the atoms, and another division would give other shares.", "zero_of_the_shifts": "The blank only adds HfO₂ to HfO₂, which should shift nothing, yet its vacuum step lies 0.41 ± 0.05 V from that of the stack with no layer, for an unknown cause. So the zero of these shifts is unsure by about that much, and those from the blank were mostly more negative than the measured ones. This layer's mean shift is negative from the blank and positive from the stack with no layer, so the calculation doesn't show which way it moves a threshold.", "threshold_shift_of_all_cells_V": {"mean": -0.399, "standard_error": 0.084, "cells": 128, "mean_from_the_stack_with_no_layer": 0.011}, "r2SCAN": {"vacuum_step_hafnia_less_silica_eV": -1.718, "slab_gap_eV": 4.129, "highest_filled_state_shares": {"O": 0.94, "Si": 0.04, "Hf": 0.0, "Be": 0.0, "Mg": 0.01}, "lowest_empty_state_shares": {"O": 0.4, "Si": 0.0, "Hf": 0.6, "Be": 0.0, "Mg": 0.0}, "threshold_shift_V": -0.038, "largest_force_left_eV_per_angstrom": 0.053, "dopants": {"Be": {"effective_coordination_number": 3.41, "oxygen_bond_angstrom": 1.585, "share_of_its_oxygens_on_Si": 0.59, "share_of_its_oxygens_on_Hf": 0.41}, "Mg": {"effective_coordination_number": 4.5, "oxygen_bond_angstrom": 2.048, "share_of_its_oxygens_on_Si": 0.58, "share_of_its_oxygens_on_Hf": 0.5}}, "Si_O_Si_bridges": 40, "oxygens_on_one_Si": 16, "O_O_bonds": 0}, "structure_from_the_learned_potentials": {"cell_angstrom": [10.5, 10.5, 28.0], "elements": "O O O O O O O O O Si O O Si Si O Si Si Si O O O O O O O Si O O O O O Si O O O O O O O O O O Si Si Si O Si O O O Si O O O Si Si O O Si Si Si O Si O Si Si O O Si O Si Si O Hf O O Hf Hf Hf O O Hf Hf O O O O Hf O O O O Hf Hf Hf Hf Hf O O O O Hf Hf O O O Hf O Hf O O O Hf Hf O O Hf O O Hf O Hf O O O Hf Hf O O O O O O Hf O O O O O O O O O O Be O O O O Mg Be O Mg O O O Be Mg Be Mg O O Mg Be O O Be Mg", "tags": "011011101101010001010010001001110010000111001101111111010001000001001111211122121221111211221111112221122222122211212222221212211111221222121111111111111111111111111111", "positions_angstrom": [[2.528, 2.356, 7.745], [3.26, 8.674, 13.155], [9.813, 0.684, 10.439], [9.384, 2.866, 5.472], [3.232, 2.9, 11.791], [8.68, 3.869, 12.464], [6.631, 9.407, 15.11], [5.701, 1.542, 8.13], [4.639, 1.11, 10.519], [2.401, 8.394, 9.632], [9.777, 0.232, 5.742], [8.905, 8.792, 10.653], [1.121, 2.605, 8.519], [7.856, 9.162, 14.081], [4.651, 5.591, 5.202], [5.046, 5.304, 8.356], [5.757, 1.38, 6.517], [9.951, 9.796, 9.735], [10.267, 6.33, 7.558], [7.262, 2.121, 14.038], [6.161, 8.542, 7.86], [0.676, 4.146, 8.362], [2.677, 7.504, 10.931], [8.3, 8.687, 6.19], [2.06, 7.514, 8.343], [2.782, 2.344, 6.126], [2.504, 0.382, 11.867], [6.246, 7.569, 5.417], [6.214, 5.723, 7.325], [7.219, 9.418, 12.568], [1.016, 9.251, 9.896], [8.641, 5.082, 11.34], [2.756, 3.814, 5.438], [6.211, 10.37, 6.043], [6.704, 2.668, 10.536], [10.495, 1.789, 7.677], [9.468, 9.701, 8.196], [2.093, 6.323, 6.033], [4.251, 1.66, 5.904], [3.845, 9.12, 9.277], [1.352, 2.376, 10.101], [6.177, 8.323, 10.465], [6.706, 8.83, 6.363], [8.045, 3.649, 6.058], [2.809, 7.22, 12.538], [1.87, 2.876, 16.622], [3.29, 5.213, 6.021], [3.284, 3.803, 14.511], [0.831, 2.685, 12.616], [4.714, 6.72, 9.072], [3.806, 1.333, 11.881], [5.149, 4.329, 9.642], [7.049, 0.165, 10.067], [9.605, 6.179, 12.024], [1.117, 7.121, 7.072], [5.995, 4.068, 11.031], [1.428, 1.684, 5.477], [7.371, 4.934, 5.23], [9.78, 4.975, 8.324], [1.705, 3.317, 11.397], [6.162, 5.963, 5.719], [6.855, 2.518, 6.082], [9.676, 9.382, 6.626], [8.59, 4.231, 7.498], [10.389, 1.69, 6.046], [5.226, 8.223, 9.149], [3.717, 4.89, 7.551], [0.492, 8.458, 6.38], [7.345, 9.33, 10.941], [9.253, 4.965, 9.847], [6.034, 1.398, 9.75], [8.272, 3.425, 13.969], [3.568, 9.182, 22.798], [3.568, 4.137, 16.598], [0.583, 9.669, 12.908], [5.19, 5.597, 17.057], [1.819, 2.781, 22.368], [1.82, 8.03, 22.365], [1.103, 3.001, 14.661], [7.071, 6.741, 22.734], [3.635, 0.488, 19.127], [3.568, 5.366, 21.267], [5.319, 8.029, 22.366], [3.686, 2.919, 18.332], [8.74, 0.437, 17.137], [5.44, 3.259, 16.154], [6.997, 5.57, 18.973], [0.073, 0.116, 21.267], [7.079, 8.092, 18.928], [2.085, 5.492, 17.112], [0.067, 3.932, 22.791], [5.318, 9.496, 20.978], [1.786, 1.819, 18.5], [5.369, 1.793, 18.661], [5.257, 6.911, 18.653], [10.352, 9.588, 17.388], [6.893, 4.516, 16.992], [8.976, 10.374, 14.313], [0.07, 6.742, 22.734], [3.571, 1.492, 22.74], [1.82, 4.245, 20.976], [7.034, 9.512, 17.431], [3.778, 9.727, 17.457], [8.822, 9.5, 20.974], [1.822, 1.519, 20.786], [8.823, 6.771, 20.78], [8.819, 2.779, 22.36], [0.07, 9.183, 22.792], [8.847, 1.691, 18.701], [7.066, 3.93, 22.787], [5.316, 1.517, 20.78], [7.07, 1.49, 22.731], [8.812, 6.901, 18.612], [1.867, 6.662, 18.707], [5.319, 6.768, 20.782], [7.059, 5.309, 11.128], [5.318, 2.78, 22.361], [8.819, 4.248, 20.973], [8.825, 1.52, 20.778], [0.069, 5.365, 21.266], [1.822, 6.767, 20.782], [7.07, 0.114, 21.265], [0.012, 0.389, 19.129], [3.569, 3.933, 22.793], [8.709, 8.353, 17.066], [7.068, 5.365, 21.265], [3.569, 0.115, 21.271], [0.051, 5.571, 19.116], [3.261, 8.106, 18.529], [1.782, 0.19, 17.326], [10.455, 2.844, 18.34], [0.241, 8.007, 18.528], [1.822, 9.494, 20.974], [8.821, 8.032, 22.362], [7.074, 0.387, 19.148], [3.569, 6.74, 22.737], [0.07, 1.491, 22.737], [5.317, 4.246, 20.971], [3.639, 5.667, 19.243], [7.07, 9.181, 22.791], [7.174, 2.894, 18.236], [3.754, 6.019, 12.926], [8.767, 5.576, 17.053], [3.352, 9.928, 15.552], [8.508, 1.295, 14.523], [8.71, 7.788, 14.102], [5.349, 3.924, 12.541], [1.241, 6.939, 12.946], [9.48, 2.504, 14.646], [4.722, 9.737, 14.179], [0.635, 5.839, 12.082], [1.132, 0.966, 14.734], [9.185, 6.064, 15.097], [7.714, 4.611, 14.929], [5.33, 8.403, 17.214], [4.62, 1.039, 13.251], [2.141, 9.685, 12.75], [10.048, 8.027, 12.582], [3.978, 4.558, 13.159], [0.231, 4.539, 17.237], [5.433, 0.478, 17.204], [0.621, 9.283, 15.611], [5.354, 2.6, 14.211], [1.858, 10.41, 15.659], [1.428, 4.856, 11.282], [0.173, 4.694, 15.18], [0.153, 10.182, 14.362], [0.574, 0.874, 11.803]]}, "structure_after_r2SCAN": {"cell_angstrom": [10.5, 10.5, 28.0], "elements": "O O O O O O O O O Si O O Si Si O Si Si Si O O O O O O O Si O O O O O Si O O O O O O O O O O Si Si Si O Si O O O Si O O O Si Si O O Si Si Si O Si O Si Si O O Si O Si Si O Hf O O Hf Hf Hf O O Hf Hf O O O O Hf O O O O Hf Hf Hf Hf Hf O O O O Hf Hf O O O Hf O Hf O O O Hf Hf O O Hf O O Hf O Hf O O O Hf Hf O O O O O O Hf O O O O O O O O O O Be O O O O Mg Be O Mg O O O Be Mg Be Mg O O Mg Be O O Be Mg", "tags": "011011101101010001010010001001110010000111001101111111010001000001001111211122121221111211221111112221122222122211212222221212211111221222121111111111111111111111111111", "positions_angstrom": [[2.528, 2.356, 7.745], [3.324, 8.825, 13.022], [9.859, 0.783, 10.367], [9.384, 2.866, 5.472], [3.328, 3.058, 11.651], [8.648, 3.79, 12.399], [6.716, 9.705, 14.888], [5.701, 1.542, 8.13], [4.736, 1.14, 10.5], [2.435, 8.476, 9.554], [9.777, 0.232, 5.742], [8.969, 8.859, 10.622], [1.121, 2.605, 8.519], [7.95, 9.473, 13.865], [4.651, 5.591, 5.202], [5.046, 5.304, 8.356], [5.757, 1.38, 6.517], [10.007, 9.882, 9.698], [10.267, 6.33, 7.558], [7.278, 2.231, 14.311], [6.161, 8.542, 7.86], [0.676, 4.146, 8.362], [2.728, 7.614, 10.854], [8.3, 8.687, 6.19], [2.06, 7.514, 8.343], [2.782, 2.344, 6.126], [2.562, 0.57, 11.813], [6.246, 7.569, 5.417], [6.214, 5.723, 7.325], [7.228, 9.711, 12.408], [1.077, 9.365, 9.808], [8.692, 5.068, 11.35], [2.756, 3.814, 5.438], [6.211, 10.37, 6.043], [6.79, 2.709, 10.494], [10.495, 1.789, 7.677], [9.468, 9.701, 8.196], [2.093, 6.323, 6.033], [4.251, 1.66, 5.904], [3.88, 9.167, 9.182], [1.396, 2.439, 10.091], [6.215, 8.389, 10.438], [6.706, 8.83, 6.363], [8.045, 3.649, 6.058], [2.878, 7.358, 12.449], [1.908, 3.283, 16.352], [3.29, 5.213, 6.021], [3.52, 4.053, 14.412], [0.883, 2.943, 12.479], [4.738, 6.721, 9.093], [3.876, 1.497, 11.812], [5.188, 4.328, 9.628], [7.144, 0.212, 9.894], [9.634, 6.131, 12.148], [1.117, 7.121, 7.072], [6.08, 4.11, 10.989], [1.428, 1.684, 5.477], [7.371, 4.934, 5.23], [9.78, 4.975, 8.324], [1.812, 3.5, 11.274], [6.162, 5.963, 5.719], [6.855, 2.518, 6.082], [9.676, 9.382, 6.626], [8.59, 4.231, 7.498], [10.389, 1.69, 6.046], [5.238, 8.232, 9.141], [3.717, 4.89, 7.551], [0.492, 8.458, 6.38], [7.395, 9.423, 10.825], [9.328, 5.013, 9.869], [6.107, 1.444, 9.71], [8.267, 3.473, 13.951], [3.58, 9.671, 22.369], [3.567, 4.616, 16.426], [0.636, 9.789, 12.698], [5.241, 6.058, 16.619], [1.831, 3.27, 21.939], [1.831, 8.519, 21.936], [1.066, 3.238, 14.481], [7.082, 7.23, 22.305], [3.653, 0.966, 18.722], [3.58, 5.855, 20.838], [5.331, 8.518, 21.937], [3.617, 3.394, 18.128], [8.723, 0.985, 16.592], [5.442, 3.53, 16.285], [7.019, 6.04, 18.578], [0.084, 0.606, 20.838], [7.064, 8.533, 18.538], [2.04, 5.965, 16.695], [0.078, 4.421, 22.362], [5.33, 9.986, 20.549], [1.813, 2.251, 18.156], [5.399, 2.32, 18.144], [5.25, 7.369, 18.23], [10.377, 10.027, 17.011], [6.948, 4.978, 16.724], [9.072, 10.647, 14.143], [0.082, 7.232, 22.305], [3.582, 1.981, 22.311], [1.831, 4.735, 20.547], [7.004, 9.951, 17.06], [3.774, 10.171, 17.121], [8.833, 9.99, 20.545], [1.833, 2.008, 20.357], [8.834, 7.26, 20.351], [8.831, 3.268, 21.932], [0.082, 9.673, 22.363], [8.874, 2.172, 18.292], [7.078, 4.419, 22.358], [5.328, 2.007, 20.351], [7.082, 1.98, 22.302], [8.834, 7.387, 18.203], [1.863, 7.137, 18.288], [5.331, 7.258, 20.353], [7.132, 5.363, 11.071], [5.329, 3.269, 21.932], [8.83, 4.738, 20.544], [8.836, 2.01, 20.349], [0.08, 5.854, 20.837], [1.833, 7.257, 20.354], [7.081, 0.603, 20.836], [-0.018, 0.831, 18.709], [3.581, 4.422, 22.364], [8.723, 8.869, 16.742], [7.08, 5.855, 20.837], [3.581, 0.604, 20.842], [0.059, 6.048, 18.701], [3.288, 8.546, 18.192], [1.797, 0.605, 16.978], [10.468, 3.315, 17.99], [0.257, 8.486, 18.176], [1.834, 9.983, 20.545], [8.832, 8.522, 21.933], [7.107, 0.861, 18.7], [3.581, 7.23, 22.309], [0.081, 1.98, 22.308], [5.328, 4.736, 20.542], [3.642, 6.085, 18.775], [7.081, 9.671, 22.362], [7.286, 3.407, 17.994], [3.875, 6.198, 12.824], [8.801, 6.062, 16.648], [3.374, 10.273, 15.222], [8.608, 1.43, 14.979], [8.748, 8.068, 13.832], [5.461, 4.021, 12.502], [1.306, 7.071, 12.848], [9.539, 2.744, 14.716], [4.812, 9.915, 13.961], [0.713, 5.891, 12.091], [1.117, 1.196, 14.432], [9.189, 6.267, 14.585], [7.71, 4.81, 14.712], [5.311, 8.847, 16.839], [4.698, 1.249, 13.174], [2.198, 9.827, 12.612], [10.121, 8.144, 12.363], [4.167, 4.761, 13.107], [0.204, 5.007, 16.866], [5.42, 0.906, 16.775], [0.747, 9.505, 15.355], [5.351, 2.741, 14.27], [1.893, 10.698, 15.342], [1.528, 5.039, 11.15], [0.2, 4.995, 14.808], [0.188, 10.365, 14.1], [0.625, 1.084, 11.719]]}, "run_times": ["melt and quench of 2 cells with the learned potential PET-MAD, 64 runs (168 atoms): 2,767 to 6,503 s each on 4 vCPUs (AMD EPYC, Intel Xeon).", "r²SCAN relaxation, 128 runs (168 atoms): 121 to 727 s each on 16 vCPUs (AMD EPYC, Intel Xeon).", "HSE06 single point, 4 runs (168 atoms): 395 to 955 s each on 16 vCPUs (AMD EPYC, Intel Xeon)."]}